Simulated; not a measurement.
{"step": "SiClCH3* → SiCH3* + Cl*", "face": "δ-Ni₂Si(100)", "about": "Part of a network of reactions for the thermal atomic layer deposition of Ni2Si on itself. The slab was cut from the crystal at rev-vdW-DF2's lattice (a = 5.016, b = 3.715, c = 7.040 Å), and is 6.9 Å thick, with its lowest 44% of atoms held and Ni outermost. In rev-vdW-DF2 it had the lowest surface energy, by only 1 to 3%, of 57 endings of 9 low-index faces that aren't polar, each in its smallest cell, at chemical potentials midway between those of the film's equilibria with its two neighbouring solids. In rev-vdW-DF2's tests of this slab with Cl, CO and an adatom, a finer k-mesh than the energies' moved an energy of adsorption by up to 0.007 eV (0.5%), a wider cell (where the site was the same) by 0.009 eV (0.7%), and more held layers by 0.07 eV (5.0%), where the percentages are of those energies' mean size. The film is taken to be this form of the crystal, though it may grow in another, or be amorphous.", "method": "Plane-wave PAW DFT in our DFT code. rev-vdW-DF2 made the structures and vibrations, from starts that learned potentials proposed, and r²SCAN+rVV10, optB88-vdW and RPBE are single points on those structures. optB88-vdW is close kin to rev-vdW-DF2, so their agreement shows little, and RPBE has no dispersion, so it binds large fragments too weakly. A star marks what is adsorbed. Each fragment is alone in its cell on a clean face, where a film that grows is crowded and rough. Energies are electronic, with no zero-point energy unless they say so. The slab is Ni48Si24, with its lowest 32 atoms held, in a cell of 1.05 nm² by 22.5 Å, with a dipole correction. Its k-mesh is 2×2 shifted for structures and 3×3 for energies, which are extrapolated from a Gaussian smearing of 0.2 eV. Each energy had a search for lower electronic states. rev-vdW-DF2's also tested for a magnet, and the other methods have spin only where it found one. Wavenumbers are with the slab held still, so by the reduced mass the stretch of a bond to one of its atoms is too low, by up to about half where that atom is much the lighter. Reactants and products are each at their lowest found, and apart, from runs that aren't among those timed here. Atoms count as bonded within 1.22 times the sum of their covalent radii plus 0.1 Å, and hollows of different stacking aren't told apart.", "search": "The learned potential PET-MAD began 18 scans and 40 guesses with the bonds half made, and refined the lowest, which it also tried at 24 other places. Another learned potential climbed from 32 copies of the lowest tops. DFT tried 2 of the lowest paths, and a lower one may exist. Moves between sites and conformers are taken to be faster than the step. One calculator jumped between all these structures, which is the likely cause of any warning on its trajectory's energy.", "known_errors": ["Against 15 barriers of small molecules on Ru, Rh, Ir and NiAl, derived from measurements (three are those of functionals that match molecular beams, one of them RPBE), the mean absolute error was 0.41 eV (46% of the mean size) in rev-vdW-DF2, 0.50 (55%) in r²SCAN+rVV10, 0.35 (39%) in optB88-vdW and 0.16 (18%) in RPBE. On average rev-vdW-DF2 put the 7 from the gas 0.56 eV (77%) too low, the 5 splittings on the surface 0.29 eV (31%) too low and the 3 recombinations 0.28 eV (22%) too high. In rev-vdW-DF2, 29 differences between them of over 0.2 eV (0.87 on average) were 58% off, and 86% had the right sign. So rev-vdW-DF2 missed our pass mark (0.2 eV and 25%, with differences under 50% off and 85% right in sign). RPBE met it. Trends between faces are barely tested. No measured case had a halogen, a precursor or a large ligand, or was on Mo or a silicide.", "A random 162 steps were searched again on PET-MAD alone, about three times as hard and from another seed. In rev-vdW-DF2 its top was over 0.1 eV lower (about 14% of a typical barrier) in 24, and that much higher in 11. Only 10 of the lower ones were converged saddles that lead to the products, and those were at most 0.5 eV lower.", "As a test of the program alone, VASP made r²SCAN+rVV10 single points on the same structures for 1099 steps of smaller fragments without spin. Its barriers differed from our DFT code's by a mean 0.004 eV (0.6% of their mean size), and by at most 0.03."], "outcome": "The top is a saddle that was converged on DFT's forces, with a negative curvature along its mode. DFT relaxations from its two sides gave the structures before and after it. Those could stop at 0.05 eV/Å, so either may be a shelf and no true minimum.", "top_above_the_reactants_eV": {"rev-vdW-DF2": 0.06, "r²SCAN+rVV10": 0.09, "optB88-vdW": 0.06, "RPBE": 0.07, "range": "0.03 eV, of values near zero (0.03 eV without RPBE)"}, "reaction_energy_eV": {"rev-vdW-DF2": -0.15, "r²SCAN+rVV10": -0.19, "optB88-vdW": -0.13, "RPBE": -0.2, "range": "0.07 eV, 42% of their mean size (0.06 eV without RPBE)", "signs": "agree"}, "rates": {"about": "By transition-state theory, at kT/h over the highest in free energy of the top and the two sides, with no tunnelling, diffusion or count of equivalent paths. Where two fragments meet, a constant is per site, and is to be multiplied by both coverages. The adsorbate's atoms vibrate harmonically on a rigid slab, with imaginary modes and those under 50 cm⁻¹ raised to that, which understates the entropy of what is loosely bound.", "°C": [200, 300, 400], "forward": {"rev-vdW-DF2_zero_point_change_to_the_top_eV": -0.02, "rev-vdW-DF2_prefactor_over_the_top_at_300_°C_per_s": "4.2e+12", "log10_rate_constant_per_s": {"rev-vdW-DF2": [12.2, 12.3, 12.3], "r²SCAN+rVV10": [11.9, 12.0, 12.1], "optB88-vdW": [12.2, 12.3, 12.3], "RPBE": [12.0, 12.1, 12.2], "range": [0.3, 0.3, 0.2], "range_without_RPBE": [0.3, 0.3, 0.2]}}, "backward": {"rev-vdW-DF2_zero_point_change_to_the_top_eV": -0.01, "rev-vdW-DF2_prefactor_over_the_top_at_300_°C_per_s": "3.2e+12", "log10_rate_constant_per_s": {"rev-vdW-DF2": [10.4, 10.8, 11.1], "r²SCAN+rVV10": [9.7, 10.2, 10.6], "optB88-vdW": [10.6, 10.9, 11.2], "RPBE": [9.6, 10.2, 10.5], "range": [1.0, 0.7, 0.7], "range_without_RPBE": [0.9, 0.7, 0.6]}}}, "in_rev-vdW-DF2": {"apart": {"SiClCH3*": "Si to 3 Ni; Cl to 1 Ni", "SiCH3*": "Si to 4 Ni and 3 Si", "Cl*": "Cl to 2 Ni"}, "along_the_path": {"before": {"eV_against_the_top_on_the_structures_mesh": -0.02, "parting_Si5–Cl6_Å": 2.4, "bonded": "Si to 2 Ni and 1 Si; Cl to 2 Ni"}, "top": {"eV_against_the_top_on_the_structures_mesh": 0.0, "parting_Si5–Cl6_Å": 2.77, "bonded": "Si to 2 Ni and 1 Si; Cl to 2 Ni"}, "after": {"eV_against_the_top_on_the_structures_mesh": -0.15, "parting_Si5–Cl6_Å": 4.09, "bonded": "Si to 4 Ni and 3 Si; Cl to 2 Ni"}}, "at_the_top": {"bonds_to_the_slab_Å": {"Si5–Ni(s)": [2.24, 2.24], "Si5–Si(s)": [2.48], "Cl6–Ni(s)": [2.35, 2.35]}, "own_bonds_Å": {"C1–H2": 1.1, "C1–H3": 1.1, "C1–H4": 1.1, "C1–Si5": 1.88}, "bader_charge_e": 0.09, "bader_charges_e": {"C1": -0.71, "H2": 0.04, "H3": 0.04, "H4": 0.04, "Si5": 1.21, "Cl6": -0.54}, "work_function_eV": {"clean": 4.95, "with_it": 4.77}, "d_band_centre_of_the_bonded_atoms_when_clean_eV": -1.48, "largest_move_of_a_slab_atom_Å": 0.65, "wavenumbers_cm-1": "60i 64 104 137 150 163 211 247 266 676 738 751 1202 1380 1391 2942 3027 3047", "structure_Å": "C1 0.00 0.00 2.51; H2 -0.87 0.38 3.05; H3 0.44 -0.85 3.05; H4 0.75 0.80 2.41; Si5 -0.49 -0.52 0.77; Cl6 -2.26 -2.39 1.77; Si(s) -1.45 -1.53 -1.28; Ni(s) 0.76 -1.80 -0.57; Ni(s) -1.84 0.66 -0.57; Ni(s) -3.46 -1.31 0.06; Ni(s) -1.12 -3.53 0.06"}}, "run_times": ["a search for a fragment's poses with the learned potential PET-MAD (78 atoms): 435 s on 16 vCPUs (AMD EPYC).", "a search for a step's saddles with the learned potential PET-MAD (78 atoms): 557 s on 16 vCPUs (AMD EPYC).", "rev-vdW-DF2 search for a saddle and its ends in our DFT code, with the learned potential PET-MAD choosing the steps (78 atoms): 363 s on 16 vCPUs (AMD EPYC).", "rev-vdW-DF2 relaxation of a slab in our DFT code (72 atoms): 23 s on 16 vCPUs (AMD EPYC).", "rev-vdW-DF2 single point on a slab in our DFT code, with a search for lower electronic states, 3 runs (72 to 78 atoms): 21 to 259 s each on 16 vCPUs (AMD EPYC).", "r²SCAN+rVV10 single point on a slab in our DFT code, with a search for lower electronic states, 2 runs (72 to 78 atoms): 89 to 156 s each on 16 vCPUs (AMD EPYC).", "optB88-vdW single point on a slab in our DFT code, with a search for lower electronic states, 2 runs (72 to 78 atoms): 32 to 46 s each on 16 vCPUs (AMD EPYC).", "RPBE single point on a slab in our DFT code, with a search for lower electronic states, 2 runs (72 to 78 atoms): 26 to 32 s each on 16 vCPUs (AMD EPYC).", "searches for saddles and their ends with a learned potential, and not DFT (78 atoms): 7 s on one shared H100.", "rev-vdW-DF2 force constants of an adsorbate by finite differences in our DFT code (78 atoms): 1,611 s on 16 vCPUs (Intel Xeon)."]}